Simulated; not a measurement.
{"formula": "ScZr5Al6", "space_group": "Immm", "property": "orbital make-up of the electronic states", "method": {"name": "r²SCAN, with Löwdin's projections of the states", "program": "our DFT code", "known_error": "In our tests on 61 crystals, our DFT code and VASP agreed within 0.05 eV on a centre and 1 point on a share nine times in ten, but another choice of orbitals often changes a share by 10 to 60% of itself, and typically moves a centre by 0.1 eV, or by 0.3 for an early metal's d and 0.7 for a metal's p."}, "notes": ["Our DFT code projects the states on free atoms' orbitals, made orthogonal by Löwdin's method, and our own script averages over energy, so counts and shares are approximate.", "A shell's centre is the mean energy of the middle 80% of its filled states, over all its element's atoms, and its marks are the means around their 10% and 90% points. Its count includes its share of the bonds, so a formally empty shell has one too.", "Energies are from the Fermi level, and states are counted down to −17 eV. A shell may have gaps between its marks, so its centre is a mean and needn't be a level. Weight in a distant band can pull a mark far out, and the centre too.", "Densities of states are of both spins, and are converged to about 5%, except beside narrow peaks and in dips. Those at the Fermi level are averaged over about 0.1 eV, so beside a steep edge they take in its tail.", "The rest of the states lies in shells that aren't named, such as most elements' outer s, or in no orbital, as between the atoms. Most metals' empty p shells aren't projected on, so their neighbours' counts and shares take in part of that weight.", "The d shell of Sc is wide enough to take in part of the neighbours' states, so its weight in the filled states and at the Fermi level can be too high."], "values": {"filled_shells": {"Sc 3d": {"electrons_per_atom": 1.9, "centre_eV": -1.66, "lower_mark_eV": -4.6, "upper_mark_eV": -0.2}, "Zr 4d": {"electrons_per_atom": 3.2, "centre_eV": -1.74, "lower_mark_eV": -4.6, "upper_mark_eV": -0.3}, "Al 3p": {"electrons_per_atom": 2.3, "centre_eV": -2.63, "lower_mark_eV": -5.9, "upper_mark_eV": -0.8}}, "states_at_the_fermi_level_per_eV_per_atom": 0.69, "mean_states_per_eV_per_atom_in_ranges_from_the_fermi_level": {"−1.5 to 0 eV": 0.69, "−0.3 to 0 eV": 0.79, "0 to 0.3 eV": 0.66, "0 to 1.5 eV": 0.57}, "shares_at_the_fermi_level_percent": {"Zr 4d": 64, "Al 3p": 18, "Sc 3d": 11, "the rest": 7}, "states_at_the_fermi_level_per_eV_per_atom_of_its_element": {"Sc 3d": 0.88, "Zr 4d": 1.07, "Al 3p": 0.25}}, "structure": {"cell": {"a": 4.295, "b": 8.331, "c": 12.888}, "sites": [["Sc", "2a", 0, 0, 0], ["Zr", "2d", 0.5, 0, 0.5], ["Zr", "4i", 0, 0, 0.3343], ["Zr", "4j", 0.5, 0, 0.1659], ["Al", "4h", 0, 0.2494, 0.5], ["Al", "8l", 0, 0.2504, 0.1677]], "relaxed_in": "r²SCAN", "starting_structure": "a calculated one from the Alexandria database"}, "ground_state": {"method": "r²SCAN", "program": "our DFT code", "energy_above_hull_meV_per_atom": 59, "magnetic_order": "none"}, "notes_on_the_results": {"notes": ["Within 1.5 eV of the Fermi level the density of states, per eV and atom and averaged over about 0.1 eV, is highest (0.92) at the lower end of that range. Within 1.5 eV of the Fermi level it is lowest (0.49) at +0.75 eV."]}, "run_times": {"this_property": ["Our DFT code, r²SCAN single point with density of states (12 atoms, 9×9×9 k-mesh, 17×17×17 k-mesh for the density of states): 62 s on 16 vCPUs (AMD EPYC)."]}}